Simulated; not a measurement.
{"formula": "Hf3Fe", "space_group": "Immm", "property": "Bader charges", "method": {"name": "r²SCAN, with Bader's analysis of the density", "program": "our DFT code", "known_error": "In our tests on over 100 crystals, our DFT code's and VASP's mean charges of an element differed by 0.01 e in the median, and by about 0.3 e at most, in perchlorates, where our DFT code's match a calculation with all the electrons."}, "notes": ["Sites are numbered by element in the order of the structure's list, and are given only where an element's atoms differ by 0.05 e or more.", "A Bader charge is not an oxidation state: in a salt it's usually smaller, and in an alloy it also counts how the atoms share the space.", "Our own script averages the atoms' charges, and gives any maximum of the density on a bond between two like atoms of a non-metal or metalloid to those atoms.", "Electrons between the atoms, as in an electride, count as an atom's unless the density has a maximum there.", "The values leave out spin–orbit coupling.", "The remaining notes are on the crystal's structure and ground state.", "r²SCAN puts the magnetic metals Cr, Fe and Co too low in energy beside many of their compounds, so one that has been made can seem unstable, most of all where that element is among its competing phases.", "r²SCAN can give a metal moments that are too large, or that the real one lacks, and can choose the wrong order."], "caution": "The crystal's structure or ground state is in some doubt; see the notes after the results.", "values": {"mean_charges_e": {"Hf": 0.58, "Fe": -1.73}, "charges_of_unlike_sites_e": {"Hf1": 0.92, "Hf2": 0.4}, "mean_basin_volumes_Å3": {"Hf": 18.5, "Fe": 20.6}}, "structure": {"cell": {"a": 3.28, "b": 4.787, "c": 9.691}, "sites": [["Hf", "2a", 0, 0, 0], ["Hf", "4j", 0.5, 0, 0.2891], ["Fe", "2c", 0.5, 0.5, 0]], "relaxed_in": "r²SCAN", "starting_structure": "a calculated one from the Alexandria database"}, "ground_state": {"method": "r²SCAN", "program": "our DFT code", "energy_above_hull_meV_per_atom": 96, "magnetic_order": "antiferromagnetic"}, "notes_on_the_results": {"notes": ["The remaining notes are on the crystal's structure and ground state.", "Another structure of this formula, one built by analogy with a form of Zr₃Fe, in space group Cmcm, lies 17 meV per atom below the crystal."]}, "run_times": {"this_property": ["Our DFT code, r²SCAN single point with Bader charges (16 atoms, 720 k-points, spin-polarised): 3.0 min on 16 vCPUs (Intel Xeon)."]}}